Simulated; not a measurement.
{"formula": "CsK2InO3", "space_group": "C2/m", "property": "orbital make-up of the electronic states", "method": {"name": "r²SCAN, with Löwdin's projections of the states", "program": "our DFT code", "known_error": "In our tests on 61 crystals, our DFT code and VASP agreed within 0.05 eV on a centre and 1 point on a share nine times in ten, but another choice of orbitals often changes a share by 10 to 60% of itself, and typically moves a centre by 0.1 eV, or by 0.3 for an early metal's d and 0.7 for a metal's p."}, "notes": ["Our DFT code projects the states on free atoms' orbitals, made orthogonal by Löwdin's method, and our own script averages over energy, so counts and shares are approximate.", "A shell's centre is the mean energy of the middle 80% of its filled states, over all its element's atoms, and its marks are the means around their 10% and 90% points. Its count includes its share of the bonds, so a formally empty shell has one too.", "What a shell has below the lowest energy that is counted, as in the 2s bands of N, O and F, is left out, so its count can be short.", "Energies are from the valence-band top, and states are counted down to −12 eV, or −17 for Cs 5p, K 3p and In 5s. A shell may have gaps between its marks, so its centre is a mean and needn't be a level. Weight in a distant band can pull a mark far out, and the centre too.", "The shares of the highest filled and the lowest empty state are means over any states that are degenerate with them. Those within 0.3 eV can differ, since a flatter band nearby can outweigh that state.", "The empty d shell of Cs isn't projected on, so the other atoms' shares take in part of that weight.", "These states are calculated without spin–orbit coupling, which would split Cs 5p and In 5p.", "The remaining notes are on the crystal's structure and ground state.", "The gap in r²SCAN is typically 20 to 30% too narrow, by our tests."], "caution": "Some of these results are doubtful; see the notes after them.", "structure": {"cell": {"a": 7.341, "b": 12.133, "c": 6.945, "beta": 99.05}, "sites": [["Cs", "4g", 0, 0.1907, 0], ["K", "4h", 0, 0.2514, 0.5], ["K", "4i", 0.3763, 0, 0.1527], ["In", "4i", 0.1878, 0, 0.6346], ["O", "4i", 0.0953, 0, 0.3296], ["O", "8j", 0.1774, 0.3624, 0.2515]], "relaxed_in": "r²SCAN", "starting_structure": "a calculated one, made by putting other elements into a structure from the Materials Project or the Crystallography Open Database and relaxing it with the learned potential PET-OMat"}, "values": {"filled_shells": {"Cs 5p": {"electrons_per_atom": 5.9, "centre_eV": -7.34, "lower_mark_eV": -7.7, "upper_mark_eV": -6.9}, "K 3p": {"electrons_per_atom": 6.0, "centre_eV": -12.75, "lower_mark_eV": -13.1, "upper_mark_eV": -12.4}, "In 5s": {"electrons_per_atom": 0.7, "centre_eV": -4.16, "lower_mark_eV": -12.8, "upper_mark_eV": -3.0}, "In 5p": {"electrons_per_atom": 0.9, "centre_eV": -1.68, "lower_mark_eV": -4.3, "upper_mark_eV": -0.8}, "O 2p": {"electrons_per_atom": 5.2, "centre_eV": -0.76, "lower_mark_eV": -2.7, "upper_mark_eV": -0.1}}, "shares_within_0.3_eV_of_the_valence_band_top_percent": {"O 2p": 94, "the rest": 6}, "shares_within_0.3_eV_of_the_conduction_band_bottom_percent": {"O 2p": 16, "In 5s": 9, "In 5p": 1, "the rest": 74}, "shares_of_the_highest_filled_state_percent": {"O 2p": 95, "the rest": 5}, "shares_of_the_lowest_empty_state_percent": {"O 2p": 13, "In 5s": 8, "In 5p": 1, "the rest": 79}}, "ground_state": {"method": "r²SCAN", "program": "our DFT code", "energy_above_hull_meV_per_atom": 25, "magnetic_order": "none"}, "notes_on_the_results": {"notes": ["The highest energy at which Cs 5p holds most of the states is −6.94 eV, and the next band begins 3.05 eV above that. The highest energy at which K 3p holds most of the states is −12.59 eV, with no empty range between that and the next filled states.", "The rest of the states lies in shells that aren't named, such as most elements' outer s, or in no orbital, as between the atoms. At the conduction-band bottom it is so large that the named shells are a poor description. Most metals' empty p shells aren't projected on, so their neighbours' counts and shares take in part of that weight."]}, "run_times": {"this_property": ["Our DFT code, r²SCAN single point with density of states (14 atoms, 4×4×4 k-mesh, 648-point k-mesh for the density of states): 17 s on 16 vCPUs (AMD EPYC)."]}}